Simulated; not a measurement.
{"reaction": "Zr(OMe)4(NCMe) → Zr(OMe)4 + MeCN", "what": "Loss of NCMe from (acetonitrile)tetramethoxozirconium as a neutral molecule, in the gas", "ligands": {"OMe": "methoxo", "NCMe": "acetonitrile"}, "about": "Each species is calculated as one uncharged molecule in vacuum, in its lowest form found, whatever its form in a real solid, liquid or vapour. Molecules are chosen to fill series, and some have never been made.", "series": ["Loss of NCMe from M(OMe)4(NCMe) as a neutral molecule, in the gas", "Loss of L from Zr(OMe)4L as a neutral molecule, in the gas", "Loss of NCMe from Zr(NCMe)Z4 as a neutral molecule, in the gas"], "method": {"program": "The DFT code, in Gaussian basis sets, with all electrons and scalar relativity (X2C).", "structures": "Shapes, conformers and spins were searched with the learned potential OrbMol-v2. The lowest few of each spin were then relaxed in PBE0-D3(BJ), which also gave the harmonic vibrations. That used x2c-TZVPPall on C and H, and the energies' basis on other atoms.", "energies": "Single points on those structures, each with a search for lower electronic states, in x2c-TZVPPall (quadruple zeta from K on) with added diffuse functions, and with no counterpoise correction. Open shells are unrestricted, and so is a singlet where that lowers it. Each species has the spin that is lowest in ωB97M-V, which is the main method. ωB97M(2) is a double hybrid.", "CCSD(T)": "On restricted Hartree–Fock orbitals, in x2c-TZVPPall, plus MP2's change on going to x2c-QZVPPall with added diffuse functions. Hf to Hg instead have cc-pwCVTZ-PP and cc-pwCVQZ-PP, with core potentials. The valence is correlated, with any shells just under it, and the rest is frozen. It isn't extrapolated to a complete basis.", "thermal_terms": "An ideal gas at 1 bar, of rigid rotors with PBE0-D3(BJ)'s unscaled harmonic vibrations. The entropy of modes under about 100 cm⁻¹ is damped by Grimme's formula. Only one conformer counts, so entropies and free energies of floppy molecules are rough. All the methods share these terms, and the spin–orbit shift.", "charges_and_bond_orders": "Intrinsic charges and spin populations come from the DFT code's own form of intrinsic atomic orbitals, and bond orders are Wiberg–Mayer indices in similar orbitals.", "spin_orbit_coupling": "Its shift is that of self-consistent two-component PBE0, in a triple-zeta basis with spin–orbit core potentials on heavy atoms. A light degenerate radical has its first-order lowering instead, and a free F, Cl or Br atom has its hydride's shift plus that lowering (an atom's from the DFT code's built-in PBE atom)."}, "check_against_measurements": "This reaction counts as unchecked, as the check had too few cases like it. On 25 measured binding enthalpies of neutral ligands (mostly CO on transition metals, and amines and ethers on group 13), ωB97M-V is off by a mean of 13 kJ/mol (12%), and misses the marks that were set beforehand.", "check_of_the_search": "Of 139 random reactions that were searched again, with 2.5 times the effort and other random starts, 0 of 263 species and 2 of 32 saddles came out over 4 kJ/mol lower. The largest fall in a barrier was 41 kJ/mol (13%). The reaction enthalpies moved by a mean of 0.1 kJ/mol (0.04%). That leaves out 1 whose repeat hadn't ended.", "products_less_reactants": {"enthalpy_at_298_K_kJ_per_mol": {"ωB97M-V": 26.4, "PBE0-D3(BJ)": 24.6, "r²SCAN-D4": 29.0, "ωB97M(2)": 25.4, "CCSD(T)": 25.9}, "agreement": "The 5 values agree on its sign. They span 4 kJ/mol, or 17% of ωB97M-V's.", "its_parts_kJ_per_mol": {"ωB97M-V electronic energy": 30.0, "spin–orbit shift": 0.0, "PBE0-D3(BJ) zero-point energy": -1.9, "heating to 298 K": -1.7}, "PBE0-D3(BJ)_entropy_at_298_K_J_per_mol_K": 129, "ωB97M-V_Gibbs_energy_at_1_bar_kJ_per_mol": {"298 K": -12, "500 K": -40, "700 K": -68}, "D3(BJ)_dispersion's_part_of_PBE0's_value_kJ_per_mol": 13.0}, "the_broken_bond_in_PBE0-D3(BJ)": {"ligand": "NCMe", "distances_Å": {"Zr–N": 2.524}, "bond_order": 0.22, "relaxed_force_constant_N_per_m": 33, "ligand's_intrinsic_charge_e": 0.12, "ligand's_Bader_charge_e": 0.03, "electronic_energy_to_part_the_unrelaxed_fragments_kJ_per_mol": 55, "their_relaxation_afterwards_kJ_per_mol": {"the rest": -27, "the ligand": 0}}, "ceilings_on_the_rate": {"method": "A rough ceiling, as no path was searched: the equilibrium constant, times the rate at which the two products would rejoin if every collision of hard spheres 5 Å across did so, and at most kT/h. A barrier to rejoining, a change of spin or the need to line up makes the real rate lower, perhaps by powers of ten. It's the forward rate alone, in the high-pressure limit, so a small molecule at a reactor's pressure can be far slower, and a surface far faster. The rates aren't checked against measurements, and an error of 10 kJ/mol changes one 8-fold at 300 °C. The methods share their entropies, whose error can be tenfold too, and isn't in the spread.", "200 °C": "In every method it's at the cap that kT/h sets, 10^13.0 per s, so the energies don't limit it.", "300 °C": "In every method it's at the cap that kT/h sets, 10^13.1 per s, so the energies don't limit it.", "400 °C": "In every method it's at the cap that kT/h sets, 10^13.1 per s, so the energies don't limit it."}, "species": [{"species": "Zr(OMe)4(NCMe)", "name": "(acetonitrile)tetramethoxozirconium", "formula": "C6H15NO4Zr", "spin": "singlet", "starts_relaxed": {"by the learned potential": 64, "by DFT, until clearly higher": 5}, "in_PBE0-D3(BJ)": {"bonds_to_the_centre": [{"ligand": "OMe", "count": 1, "distances_Å": {"Zr–O": 1.928}, "bond_order": 0.95, "relaxed_force_constant_N_per_m": 368, "ligand's_intrinsic_charge_e": -0.39}, {"ligand": "OMe", "count": 3, "distances_Å": {"Zr–O": 1.948}, "bond_order": 0.89, "relaxed_force_constant_N_per_m": 302, "ligand's_intrinsic_charge_e": -0.43}, {"ligand": "NCMe", "count": 1, "distances_Å": {"Zr–N": 2.524}, "bond_order": 0.22, "relaxed_force_constant_N_per_m": 33, "ligand's_intrinsic_charge_e": 0.12}], "angles_degrees": {"N–Zr–O": [78, 180], "O–Zr–O": [102, 116]}, "centre's_charge_e": {"intrinsic": 1.58, "Bader": 2.67}, "dipole_moment_D": 7.31, "highest_filled_level_eV": -6.83, "orbital_gap_eV": 6.11, "zero_point_energy_kJ_per_mol": 554.4, "entropy_at_298_K_J_per_mol_K": 637, "strongest_harmonic_infrared_bands_[cm⁻¹,km/mol]": [[508, 550], [1212, 1189], [1223, 832], [2974, 494], [3046, 246]], "atoms_Å": "Zr 0.000 0.000 0.000; C -0.561 2.397 -2.207; O -0.326 1.394 -1.292; H -1.064 3.250 -1.735; H 0.377 2.759 -2.644; H -1.199 2.042 -3.026; C 3.222 -0.587 0.203; O 1.941 -0.155 -0.066; H 3.698 -0.992 -0.698; H 3.231 -1.377 0.968; H 3.847 0.236 0.568; C -1.542 -2.747 -0.915; O -1.002 -1.488 -0.758; H -1.200 -3.210 -1.849; H -2.638 -2.704 -0.947; H -1.259 -3.415 -0.089; C -1.118 0.937 2.940; O -0.737 0.783 1.624; H -0.618 1.800 3.397; H -0.867 0.051 3.540; H -2.200 1.098 3.021; C 0.888 -3.686 3.433; C 0.633 -2.647 2.461; N 0.431 -1.824 1.691; H 1.932 -3.996 3.377; H 0.249 -4.546 3.233; H 0.681 -3.313 4.436"}}, {"species": "Zr(OMe)4", "name": "tetramethoxozirconium", "formula": "C4H12O4Zr", "spin": "singlet", "starts_relaxed": {"by the learned potential": 32, "by DFT, until clearly higher": 1}, "in_PBE0-D3(BJ)": {"bonds_to_the_centre": [{"ligand": "OMe", "count": 4, "distances_Å": {"Zr–O": 1.925}, "bond_order": 0.95, "relaxed_force_constant_N_per_m": 377, "ligand's_intrinsic_charge_e": -0.4}], "angles_degrees": {"O–Zr–O": [109, 110]}, "centre's_charge_e": {"intrinsic": 1.61, "Bader": 2.65}, "dipole_moment_D": 0.03, "highest_filled_level_eV": -7.53, "orbital_gap_eV": 7.26, "zero_point_energy_kJ_per_mol": 433.3, "entropy_at_298_K_J_per_mol_K": 524, "strongest_harmonic_infrared_bands_[cm⁻¹,km/mol]": [[217, 103], [521, 440], [1214, 2109], [3001, 506], [3067, 322]], "atoms_Å": "Zr 0.000 0.000 0.000; C -1.742 -0.353 2.793; O -1.010 -0.211 1.626; H -2.672 -0.900 2.606; H -1.169 -0.903 3.548; H -2.002 0.626 3.211; C -1.536 -1.560 -2.483; O -0.898 -0.911 -1.440; H -0.898 -2.345 -2.902; H -2.468 -2.024 -2.142; H -1.782 -0.857 -3.287; C 3.031 -1.268 0.408; O 1.761 -0.743 0.234; H 3.212 -2.089 -0.294; H 3.156 -1.656 1.424; H 3.796 -0.502 0.240; C 0.242 3.221 -0.722; O 0.145 1.873 -0.421; H 1.284 3.504 -0.905; H -0.339 3.462 -1.619; H -0.137 3.833 0.103"}}, {"species": "MeCN", "name": "acetonitrile", "formula": "C2H3N", "smiles": "CC#N", "spin": "singlet"}], "run_times": ["search over shapes, conformers and spins, with the learned potential OrbMol-v2, 3 runs (6 to 27 atoms): 12 to 393 s each on 4 vCPUs (AMD EPYC).", "PBE0-D3(BJ) relaxations and vibrations, in the DFT code (27 atoms): 603 s on 16 vCPUs (AMD EPYC).", "single points in four functionals, with PBE0's charges and bond orders, in the DFT code (27 atoms): 142 s on 16 vCPUs (AMD EPYC).", "PBE0-D3(BJ) relaxations and vibrations, in the DFT code (21 atoms): 233 s on 8 vCPUs (AMD EPYC).", "single points in four functionals, with PBE0's charges and bond orders, in the DFT code (21 atoms): 159 s on 8 vCPUs (AMD EPYC).", "PBE0-D3(BJ) relaxations and vibrations, in the DFT code (6 atoms): 22 s on 4 vCPUs (AMD EPYC).", "single points in four functionals, with PBE0's charges and bond orders, in the DFT code (6 atoms): 14 s on 4 vCPUs (AMD EPYC).", "PBE0 single points without and with spin–orbit coupling, in the DFT code, 2 runs (21 to 27 atoms): 18 to 35 s each on 8 vCPUs (AMD EPYC).", "CCSD(T) in a triple-zeta basis, and MP2 in a quadruple-zeta one, in the DFT code (27 atoms): 38 s on one H200.", "CCSD(T) in a triple-zeta basis, and MP2 in a quadruple-zeta one, in the DFT code (21 atoms): 537 s on 32 vCPUs (AMD EPYC).", "PBE0 single points without and with spin–orbit coupling, in the DFT code (6 atoms): 4 s on 4 vCPUs (AMD EPYC).", "CCSD(T) in a triple-zeta basis, and MP2 in a quadruple-zeta one, in the DFT code (6 atoms): 6 s on 4 vCPUs (AMD EPYC).", "PBE0-D3(BJ) single points of the two unrelaxed fragments, in the DFT code (21 atoms): 22 s on 8 vCPUs (AMD EPYC)."]}